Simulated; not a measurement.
{"formula": "Zr3Au2", "space_group": "P4/mmm", "property": "magnetic ground state among collinear orders", "method": {"name": "r²SCAN", "program": "dft", "known_error": "On metals with no moment on V to Ni or in an f shell in our tests, it told rightly whether a magnet has a net moment or is an antiferromagnet in 4 of 7, gave moments to 7 of 18 that have no magnetic order, and made weak magnets' moments several times too large. Its competing phases and elements may have used any of our builds. Put on one zero, their energies agreed within 0.13 meV per atom in nine of ten, but about one magnetic run in fifty ended in another state."}, "notes": ["The moments are spins alone, and a site's is that within a sphere whose radius is about 0.4 of its atom's shortest bond.", "A label such as Zr1 counts that element's sites, in the structure's order.", "The values with spin–orbit coupling rest on a further run, with no atom moved and the spins started along c. All the others leave it out.", "The polarisation is averaged over about 0.1 eV."], "caution": "Some of these results are doubtful; see the notes after them.", "structure": {"cell": {"a": 3.182, "c": 20.202}, "sites": [["Zr", "1a", 0, 0, 0], ["Zr", "1d", 0.5, 0.5, 0.5], ["Zr", "2g", 0, 0, 0.1945], ["Zr", "2g", 0, 0, 0.3895], ["Au", "2h", 0.5, 0.5, 0.0978], ["Au", "2h", 0.5, 0.5, 0.2931]], "relaxed_in": "r²SCAN", "starting_structure": "a calculated one from the Alexandria database"}, "values": {"magnetic_order": "ferrimagnetic", "kind_of_order_is_decided_in_this_method": false, "net_moment_μB_per_formula_unit": 0.3, "magnetisation_T": 0.034, "site_moments_μB": {"Zr1": -0.45, "Zr3": 0.43}, "spin_polarisation_at_fermi_level_percent": 7, "with_spin_orbit": {"sizes_of_spin_moments_μB": {"Zr": {"from": 0.0, "to": 0.46}}, "net_spin_moment_μB_per_formula_unit": 0.34}, "without_it_on_the_same_k_points": {"sizes_of_spin_moments_μB": {"Zr": {"from": 0.0, "to": 0.46}}, "net_spin_moment_μB_per_formula_unit": 0.34}, "list_of_orders": [{"order": "the ground state's order (spins opposed in all of the Zr1–Zr3 pairs at 3.96 Å)", "energy_meV_per_magnetic_atom": -5.1}, {"order": "parallel spins (0.2 μB on only 2/3 of the Zr)", "energy_meV_per_magnetic_atom": -3.6}, {"order": "no moments", "energy_meV_per_magnetic_atom": 0}]}, "ground_state": {"method": "r²SCAN", "program": "dft", "energy_above_hull_meV_per_atom": 78}, "notes_on_the_results": {"notes": ["Another order lies about as low in the rougher runs, and the net moment is small, so the kind of order isn't decided.", "By their coarse meshes of k-points, the list's energies can be several meV off.", "Spins are parallel out to 3.18 Å, and opposed in all of the Zr1–Zr3 pairs at 3.93 Å and in none of the Zr1–Zr1 pairs at 4.50 Å. DFT often gives a metal weak moments that the real one lacks, so this one's may not be real.", "This is the lowest state found from 12 collinear starts. The list's distances and energies, per magnetic atom, are from rougher runs with fewer k-points, on the structure relaxed from parallel spins. With the full k-points, and relaxed only where that promised a gain, this state lies 8.9 meV per magnetic atom below the state with weak moments. The atoms that count as magnetic here are half of the Zr."]}}